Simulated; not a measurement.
{"formula": "HfZr4TiSi4", "space_group": "P4/m", "property": "surface energy and work function", "of": {"face": "(1 1 0)", "terminations": ["Zr, with HfTi at 0.75 Å beneath it as cut", "Si, with Zr2Si2 at 1.22 Å beneath it as cut"]}, "method": {"name": "r²SCAN on a slab", "program": "dft", "known_error": "In our r²SCAN tests on four faces of Fe and Ni, work functions were 0.25 to 1.0 eV too low, and Fe's mean surface energy matched measurement; other magnets' are untested."}, "notes": ["The slab was started in the crystal's magnetic order, and no other was tried at the face.", "The surface stress is rough: in our test on one face of a metal, it went from 0.8 to 1.9 N/m with the mesh and the thickness.", "The moments are sizes, for each element's outermost atoms, however deep those lie. Each is within a sphere whose radius is about 0.4 of its atom's shortest bond, so a change in that bond at the face changes the value by that alone.", "The cut breaks 16.3 Zr–Si (2.73 to 2.83 Å), 13.6 Zr–Zr (3.42 to 3.67 Å), 5.4 Hf–Si (2.77 Å), 5.4 Hf–Zr (3.20 Å), 5.4 Ti–Si (2.75 Å) and 5.4 Zr–Ti (3.17 Å) bonds per nm², for the two new faces together.", "The slab's two sides differ, so its energy and stress are their means, and any pair of numbers is in the order of the terminations.", "The slab is bare and stoichiometric. A learned potential (PET-OMat) chose its cut and starting positions, from which r²SCAN relaxed it, with its middle held. A reconstruction may have been missed, and no other thickness was tried.", "The values leave out spin–orbit coupling.", "The remaining notes are on the crystal's structure and ground state.", "r²SCAN can give a metal moments that are too large, or that the real one lacks, and can choose the wrong order."], "structure": {"cell": {"a": 6.968, "c": 3.737}, "sites": [["Hf", "1a", 0, 0, 0], ["Zr", "4k", 0.1755, 0.3283, 0.5], ["Ti", "1c", 0.5, 0.5, 0], ["Si", "4j", 0.1252, 0.623, 0]], "relaxed_in": "r²SCAN", "starting_structure": "a calculated one, made by putting other elements into a structure from the Materials Project or the Crystallography Open Database and relaxing it with the learned potential PET-OMat", "slab": {"atoms": 60, "thickness_A": 14.8, "surface_cell": {"a": 7.47, "b": 9.85, "gamma": 90.0}}}, "values": {"mean_surface_energy_J_per_m2": 2.3, "work_function_eV": [3.93, 4.53], "mean_tensile_surface_stress_averaged_over_directions_N_per_m": 1.8, "outer_atoms_move_out_from_slab_middle_A": [{"Zr": -0.14}, {"Si": -0.12}], "moment_within_spheres_of_topmost_atoms_μB": [{"Ti": 1.22}, {"Ti": 0.55}], "their_moment_within_spheres_in_the_crystal_μB": [{"Ti": 0.84}, {"Ti": 0.84}]}, "ground_state": {"method": "r²SCAN", "program": "dft", "energy_above_hull_meV_per_atom": 15, "magnetic_order": "antiferromagnetic"}, "notes_on_the_results": {"notes": ["Another cut of this face gives 2.24 J/m², as the mean of its two sides."]}, "run_times": {"this_property": ["The learned potential PET-OMat, first guess at the structure, which DFT may not use (20 atoms): 13 s on 4 vCPUs (AMD EPYC).", "The learned potential PET-OMat, screening and relaxations of candidate slabs, 5 runs: from 53 s (at most 96 atoms, 1 face) to 2.5 min (at most 96 atoms, 8 faces) on 16 vCPUs (AMD EPYC), summing to 9.2 min.", "r²SCAN relaxation in a fixed cell, 6 runs (spin-polarised, cell with vacuum): from 5.3 min (40 atoms, 30 k-points, 5 steps) to 14 min (60 atoms, 20 k-points, 6 steps) on 16 vCPUs (Intel Xeon), summing to 52 min.", "r²SCAN relaxation in a fixed cell (80 atoms, 15 k-points, spin-polarised, cell with vacuum, 5 steps): 14 s on one H100 GPU.", "r²SCAN single point, 6 runs (spin-polarised): from 2.4 min (20 atoms, 672 k-points) to 9.8 min (60 atoms, 48 k-points, cell with vacuum) on 16 vCPUs, summing to 35 min.", "r²SCAN single point, 3 runs (spin-polarised): from 9 s (20 atoms, 624 k-points) to 13 s (80 atoms, 32 k-points, cell with vacuum) on one H100 GPU, summing to 32 s.", "Together these used 26 vCPU-hours and 46 s of an H100.", "These runs were for 5 cuts of its faces together."]}}